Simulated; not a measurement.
{"step": "SiBr2Cl2* → SiBr2Cl* + Cl*", "face": "Mo₅Si₃(110)", "about": "Part of a network of reactions for the thermal atomic layer deposition of Mo5Si3 on itself. The slab was cut from the crystal at rev-vdW-DF2's lattice (a = 9.661, c = 4.905 Å), and is 6.8 Å thick, with its lowest 39% of atoms held and Si outermost. In rev-vdW-DF2 it had the lowest surface energy of 18 endings of 3 low-index faces that aren't polar, each in its smallest cell, at chemical potentials midway between those of the film's equilibria with its two neighbouring solids. In rev-vdW-DF2's tests of this slab with Cl, CO and an adatom, a finer k-mesh than the energies' moved an energy of adsorption by up to 0.01 eV (0.7%), a wider cell (where the site was the same) by 0.010 eV (0.5%), and more held layers by 0.11 eV (5.8%), where the percentages are of those energies' mean size.", "method": "Plane-wave PAW DFT in our DFT code. rev-vdW-DF2 made the structures and vibrations, from starts that learned potentials proposed, and r²SCAN+rVV10, optB88-vdW and RPBE are single points on those structures. optB88-vdW is close kin to rev-vdW-DF2, so their agreement shows little, and RPBE has no dispersion, so it binds large fragments too weakly. A star marks what is adsorbed. Each fragment is alone in its cell on a clean face, where a film that grows is crowded and rough. Energies are electronic, with no zero-point energy unless they say so. The slab is Mo30Si24, with its lowest 21 atoms held, in a cell of 1.01 nm² by 25 Å, with a dipole correction. Its k-mesh is 2×2 shifted for structures and 3×3 for energies, which are extrapolated from a Gaussian smearing of 0.2 eV. Each energy had a search for lower electronic states. rev-vdW-DF2's also tested for a magnet, and the other methods have spin only where it found one. Wavenumbers are with the slab held still, so by the reduced mass the stretch of a bond to one of its atoms is too low, by up to about half where that atom is much the lighter. Reactants and products are each at their lowest found, and apart, from runs that aren't among those timed here. For a metal complex that any cycle doses, a whole silane, H2, O2, O3 and N2O, that is only among the forms in which it lands from the gas. Free molecules and solids were relaxed in rev-vdW-DF2 too, in cells and meshes of their own, and each method has one cutoff for them and the slab. Atoms count as bonded within 1.22 times the sum of their covalent radii plus 0.1 Å, and hollows of different stacking aren't told apart.", "search": "The learned potential PET-MAD began 18 scans and 40 guesses with the bonds half made, and refined the lowest, which it also tried at 24 other places. Another learned potential climbed from 32 copies of the lowest tops. DFT tried 1 of the lowest paths, and a lower one may exist. Moves between sites and conformers are taken to be faster than the step. One calculator jumped between all these structures, which is the likely cause of any warning on its trajectory's energy.", "known_errors": ["Against 15 barriers of small molecules on Ru, Rh, Ir and NiAl, derived from measurements (three are those of functionals that match molecular beams, one of them RPBE), the mean absolute error was 0.41 eV (46% of the mean size) in rev-vdW-DF2, 0.50 (55%) in r²SCAN+rVV10, 0.35 (39%) in optB88-vdW and 0.16 (18%) in RPBE. On average rev-vdW-DF2 put the 7 from the gas 0.56 eV (77%) too low, the 5 splittings on the surface 0.29 eV (31%) too low and the 3 recombinations 0.28 eV (22%) too high. In rev-vdW-DF2, 29 differences between them of over 0.2 eV (0.87 on average) were 58% off, and 86% had the right sign. So rev-vdW-DF2 missed our pass mark (0.2 eV and 25%, with differences under 50% off and 85% right in sign). RPBE met it. Trends between faces are barely tested. No measured case had a halogen, a precursor or a large ligand, or was on Mo or a silicide.", "A random 162 steps were searched again on PET-MAD alone, about three times as hard and from another seed. In rev-vdW-DF2 its top was over 0.1 eV lower (about 14% of a typical barrier) in 24, and that much higher in 11. Only 10 of the lower ones were converged saddles that lead to the products, and those were at most 0.5 eV lower.", "As a test of the program alone, VASP made r²SCAN+rVV10 single points on the same structures for 1099 steps of smaller fragments without spin. Its barriers differed from our DFT code's by a mean 0.004 eV (0.6% of their mean size), and by at most 0.03."], "outcome": "The top is a saddle that was converged on DFT's forces, with a negative curvature along its mode. DFT relaxations from its two sides gave the structures before and after it. Those could stop at 0.05 eV/Å, so either may be a shelf and no true minimum.", "top_above_the_reactants_eV": {"rev-vdW-DF2": 0.46, "r²SCAN+rVV10": 0.61, "optB88-vdW": 0.51, "RPBE": 0.76, "range": "0.30 eV, 51% of their mean size (0.15 eV without RPBE)"}, "top_above_the_free_molecule_eV": {"rev-vdW-DF2": 0.0, "r²SCAN+rVV10": 0.1, "optB88-vdW": -0.08, "RPBE": 1.02, "range": "1.10 eV, 367% of their mean size (0.18 eV without RPBE)", "signs": "differ"}, "reaction_energy_eV": {"rev-vdW-DF2": -1.69, "r²SCAN+rVV10": -1.62, "optB88-vdW": -1.6, "RPBE": -0.97, "range": "0.72 eV, 49% of their mean size (0.09 eV without RPBE)", "signs": "agree"}, "rates": {"about": "By transition-state theory, at kT/h over the highest in free energy of the top and the two sides, with no tunnelling, diffusion or count of equivalent paths. Where two fragments meet, a constant is per site, and is to be multiplied by both coverages. The adsorbate's atoms vibrate harmonically on a rigid slab, with imaginary modes and those under 50 cm⁻¹ raised to that, which understates the entropy of what is loosely bound.", "°C": [200, 300, 400], "forward": {"rev-vdW-DF2_zero_point_change_to_the_top_eV": -0.02, "rev-vdW-DF2_prefactor_over_the_top_at_300_°C_per_s": "2.3e+12", "log10_rate_constant_per_s": {"rev-vdW-DF2": [7.6, 8.5, 9.1], "r²SCAN+rVV10": [6.1, 7.2, 8.0], "optB88-vdW": [7.1, 8.0, 8.7], "RPBE": [4.5, 5.9, 6.9], "range": [3.1, 2.6, 2.2], "range_without_RPBE": [1.5, 1.3, 1.1]}}, "backward": {"rev-vdW-DF2_zero_point_change_to_the_top_eV": -0.01, "rev-vdW-DF2_prefactor_over_the_top_at_300_°C_per_s": "8.5e+12", "log10_rate_constant_per_s": {"rev-vdW-DF2": [-9.9, -5.9, -3.1], "r²SCAN+rVV10": [-10.7, -6.6, -3.7], "optB88-vdW": [-9.6, -5.6, -2.9], "RPBE": [-5.4, -2.2, 0.1], "range": [5.3, 4.4, 3.8], "range_without_RPBE": [1.1, 1.0, 0.8]}}, "from_the_gas": {"about": "Of an ideal gas that is trapped at every collision, and then either leaves or takes this step, on 15 sites a nm².", "collisions_per_site_and_s_at_10_Pa": [5000.0, 4600.0, 4200.0], "log10_chance_per_collision": {"rev-vdW-DF2": [-4.9, -4.8, -4.6], "r²SCAN+rVV10": [-6.1, -5.7, -5.4], "optB88-vdW": [-4.2, -4.1, -4.1], "RPBE": [-15.9, -13.8, -12.3], "range": [11.7, 9.7, 8.2], "range_without_RPBE": [1.9, 1.6, 1.3]}}}, "in_rev-vdW-DF2": {"apart": {"SiBr2Cl2*": "no bond to the slab", "Cl*": "Cl to 2 Mo", "SiBr2Cl*": "Cl to 1 Mo; Si to 1 Mo"}, "along_the_path": {"before": {"eV_against_the_top_on_the_structures_mesh": -0.39, "parting_Cl1–Si2_Å": 2.04, "bonded": "no bond to the slab"}, "top": {"eV_against_the_top_on_the_structures_mesh": 0.0, "parting_Cl1–Si2_Å": 2.23, "bonded": "Cl to 1 Mo"}, "after": {"eV_against_the_top_on_the_structures_mesh": -1.69, "parting_Cl1–Si2_Å": 4.11, "bonded": "Cl to 2 Mo; Si to 1 Si"}}, "at_the_top": {"bonds_to_the_slab_Å": {"Cl1–Mo(s)": [2.54]}, "own_bonds_Å": {"Cl1–Si2": 2.23, "Si2–Cl3": 2.08, "Si2–Br4": 2.25, "Si2–Br5": 2.24}, "bader_charge_e": -0.28, "bader_charges_e": {"Cl1": -0.67, "Si2": 2.3, "Cl3": -0.71, "Br4": -0.59, "Br5": -0.6}, "work_function_eV": {"clean": 4.92, "with_it": 5.09}, "d_band_centre_of_the_bonded_atoms_when_clean_eV": -0.32, "largest_move_of_a_slab_atom_Å": 0.13, "wavenumbers_cm-1": "68i 16 24 42 49 58 88 101 151 153 199 240 388 437 484", "structure_Å": "Cl1 0.00 0.00 1.55; Si2 1.65 0.59 2.94; Cl3 0.53 0.21 4.65; Br4 2.34 2.70 3.31; Br5 3.26 -0.97 3.06; Mo(s) 0.49 0.52 -0.89"}}, "notes": ["SiBr2Cl2* is taken as it lands from the gas, with no full bond from its Si to the slab. A form with one may be much lower, and may be the one in which it lands on another face.", "In RPBE the reactant lies above the free molecule at this structure, so that method's rates here mean little."], "run_times": ["a search for a fragment's poses with the learned potential PET-MAD (59 atoms): 492 s on 16 vCPUs (AMD EPYC).", "a search for a step's saddles with the learned potential PET-MAD (59 atoms): 1,019 s on 16 vCPUs (Intel Xeon).", "rev-vdW-DF2 search for a saddle and its ends in our DFT code, with the learned potential PET-MAD choosing the steps (59 atoms): 339 s on 16 vCPUs (AMD EPYC).", "rev-vdW-DF2 relaxation of a slab in our DFT code (54 atoms): 20 s on 16 vCPUs (AMD EPYC).", "rev-vdW-DF2 single point on a slab in our DFT code, with a search for lower electronic states, 3 runs (54 to 59 atoms): 17 to 151 s each on 16 vCPUs (AMD EPYC, Intel Xeon).", "r²SCAN+rVV10 single point on a slab in our DFT code, with a search for lower electronic states, 2 runs (54 to 59 atoms): 51 to 411 s each on 16 vCPUs (AMD EPYC, Intel Xeon).", "optB88-vdW single point on a slab in our DFT code, with a search for lower electronic states, 2 runs (54 to 59 atoms): 41 to 88 s each on 16 vCPUs (Intel Xeon).", "RPBE single point on a slab in our DFT code, with a search for lower electronic states, 2 runs (54 to 59 atoms): 29 to 41 s each on 16 vCPUs (Intel Xeon).", "searches for saddles and their ends with a learned potential, and not DFT (59 atoms): 23 s on one shared H100.", "rev-vdW-DF2 force constants of an adsorbate by finite differences in our DFT code (59 atoms): 326 s on 16 vCPUs (AMD EPYC)."]}